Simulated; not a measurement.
{"formula": "KNa2Hg4", "space_group": "I4/mmm", "property": "Bader charges", "method": {"name": "r²SCAN, with Bader's analysis of the density", "program": "our DFT code", "known_error": "In our tests on over 100 crystals, our DFT code's and VASP's mean charges of an element differed by 0.01 e in the median, and by about 0.3 e at most, in perchlorates, where our DFT code's match a calculation with all the electrons."}, "notes": ["A Bader charge is not an oxidation state: in a salt it's usually smaller, and in an alloy it also counts how the atoms share the space.", "Our own script averages the atoms' charges, and gives any maximum of the density on a bond between two like atoms of a non-metal or metalloid to those atoms.", "Electrons between the atoms, as in an electride, count as an atom's unless the density has a maximum there.", "The values leave out spin–orbit coupling."], "structure": {"cell": {"a": 7.9, "c": 6.276}, "sites": [["K", "2a", 0, 0, 0], ["Na", "4d", 0, 0.5, 0.25], ["Hg", "8h", 0.3099, 0.3099, 0]], "relaxed_in": "r²SCAN", "starting_structure": "a calculated one from the Alexandria database"}, "values": {"mean_charges_e": {"K": 0.77, "Na": 0.77, "Hg": -0.58}, "mean_basin_volumes_Å3": {"K": 21.8, "Na": 10.7, "Hg": 38.2}}, "ground_state": {"method": "r²SCAN", "program": "our DFT code", "energy_above_hull_meV_per_atom": 0, "magnetic_order": "none"}, "run_times": {"this_property": ["Our DFT code, r²SCAN single point with Bader charges (7 atoms, 8×8×8 k-mesh): 22 s on 4 vCPUs (Intel Xeon)."]}}